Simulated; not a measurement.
{"formula": "AcCuZnP2", "space_group": "P3m1", "property": "spin–orbit splittings at the band edges", "method": {"name": "r²SCAN with spin–orbit coupling", "program": "dft", "known_error": "In our tests on 11 semiconductors with no atom heavier than tellurium, r²SCAN's split-off energies were typically 5% under the measured ones (in Carrier and Wei, arXiv:cond-mat/0403409), while its gaps are usually too narrow, and its spin splittings have had only one test against measurement (Sakano et al., arXiv:1205.3005)."}, "notes": ["The bands, and so the gap, were made self-consistent with spin–orbit coupling, with no atom moved.", "Coordinates of k are in the reciprocal axes of the conventional cell."], "caution": "Some of these results are doubtful; see the notes after them.", "values": {"r²SCAN_gap_without_the_coupling_eV": 0.29, "r²SCAN_gap_with_the_coupling_eV": 0.29, "valence_top_at": "near k = (0, 0, 0.01)", "conduction_bottom_at": "L", "valence_spin_splitting_meV": 1, "valence_spin_splitting_coefficient_α_eV_Å": 0.08, "conduction_spin_splitting_meV": 0, "conduction_spin_splitting_coefficient_α_eV_Å": 0.05}, "structure": {"cell": {"a": 4.126, "c": 6.971}, "sites": [["Ac", "1a", 0, 0, 0], ["Cu", "1b", "1/3", "2/3", 0.3511], ["Zn", "1c", "2/3", "1/3", 0.6054], ["P", "1b", "1/3", "2/3", 0.708], ["P", "1c", "2/3", "1/3", 0.2634]], "relaxed_in": "r²SCAN", "starting_structure": "a guess, made by putting other elements into another crystal's structure, and relaxing or resizing it with learned potentials"}, "ground_state": {"method": "r²SCAN", "program": "dft", "energy_above_hull_meV_per_atom": 15, "magnetic_order": "none"}, "notes_on_the_results": {"notes": ["r²SCAN's gap with the coupling, 0.29 eV, is well under HSE06's with spin–orbit coupling, 0.59, which can make the spin splittings many times too large.", "Without the coupling, neither edge is a threefold level that lies clear of the other bands, so no split-off energy is given.", "Spins at the valence edge: the band's two branches lie within 1 meV of each other. Near Γ they part by 2αk, with a linear coefficient α of 0.08 eV Å along [0 0 1] and next to nothing across it. The two branches carry next to no spin.", "Spins at the conduction edge: the band's two branches lie within 1 meV of each other. Near L they part by 2αk, with a linear coefficient α of 0.05 eV Å along [0 1 0], under 0.05 roughly along [2 1 −3], and next to nothing at right angles to both. The spins mix Rashba's pattern with Dresselhaus's. Their component along any one axis makes up at most 74% of their squared length, with each direction of k weighted by its splitting squared. The points that are equivalent to it, or nearly, have other axes, and over them all the share is 42%. Rashba's pattern makes up 45% of the spins' squared length, with the same weights.", "The remaining notes are on the crystal's structure and ground state.", "In r²SCAN, a gap as narrow as this crystal's is often half the real one, or less."]}, "run_times": {"this_property": ["r²SCAN+SOC single point with band energies (5 atoms, 196 k-points, with a search for the band edges over many further k-points): 56 s on 16 vCPUs (Intel Xeon)."]}}